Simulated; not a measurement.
{"formula": "Bi2GeTe4", "space_group": "R-3m", "property": "shifts of the vibrations at Γ with pressure", "method": {"name": "harmonic modes at Γ, from force constants by displacements in r²SCAN+rVV10, in cells with 2% less and more volume, with the shape and atoms relaxed", "program": "The DFT code, with our own scripts for the modes and their slopes", "known_error": "In our tests on 14 insulators without moments, half of 62 measured slopes, all under 10 cm⁻¹ per GPa, were met within 0.4, and nine in ten within 1.1."}, "notes": ["A Grüneisen parameter is −d ln ν/d ln V, and a slope is that times the frequency over the bulk modulus, both at zero pressure and 0 K.", "Under 50 cm⁻¹ neither a Grüneisen parameter nor a slope counts as a value, since a small error in the forces can change them much.", "In our tests, two codes' Grüneisen parameters differed by up to 0.15 for lines above 170 cm⁻¹, and mostly by up to 0.4 for those from 90 to 150, and none under 90 was compared. For a line near 90 cm⁻¹ that pressure softens fast, they were −5.9 and −4.4.", "Polar modes are taken at their transverse frequencies.", "The vibrations are calculated without spin–orbit coupling, which can shift them with such heavy atoms.", "The remaining notes are on the crystal's structure and ground state.", "Without spin–orbit coupling, the gap in r²SCAN+rVV10 of a compound of Pb, Bi or Po can be far wider than the real one, as it is in PbTe and Bi₂Te₃.", "With spin–orbit coupling a gap in r²SCAN+rVV10 is usually too narrow, so it needn't be nearer the real one than the gap without."], "structure": {"cell": {"a": 4.335, "c": 41.922}, "sites": [["Bi", "6c", 0, 0, 0.4225], ["Ge", "3a", 0, 0, 0], ["Te", "6c", 0, 0, 0.1308], ["Te", "6c", 0, 0, 0.294]], "relaxed_in": "r²SCAN+rVV10", "starting_structure": "a calculated one from the Materials Project"}, "values": {"highest_mode_slope_cm-1_per_GPa": 3.0, "highest_mode_gruneisen_parameter": 0.6, "least_gruneisen_parameter_of_modes_from_50_cm-1": 0.0, "modes": [{"frequency_cm-1": 30, "symmetry": "Eg", "allowed_in": "Raman", "gruneisen_parameter": null, "slope_cm-1_per_GPa": null, "kinetic_energy_and_motion": "Bi 71%, Te 29%"}, {"frequency_cm-1": 31, "symmetry": "Eu", "allowed_in": "infrared", "gruneisen_parameter": null, "slope_cm-1_per_GPa": null, "kinetic_energy_and_motion": "Te 46%, Ge 28%, Bi 25%; stretches Bi–Te"}, {"frequency_cm-1": 47, "symmetry": "A1g", "allowed_in": "Raman", "gruneisen_parameter": null, "slope_cm-1_per_GPa": null, "kinetic_energy_and_motion": "Bi 55%, Te 45%"}, {"frequency_cm-1": 60, "symmetry": "Eu", "allowed_in": "infrared", "gruneisen_parameter": 1.2, "slope_cm-1_per_GPa": 2.4, "kinetic_energy_and_motion": "Ge 48%, Te 37%, Bi 15%"}, {"frequency_cm-1": 83, "symmetry": "A2u", "allowed_in": "infrared", "gruneisen_parameter": 0.4, "slope_cm-1_per_GPa": 1.0, "kinetic_energy_and_motion": "Te 74%, Bi 16%; stretches Bi–Te"}, {"frequency_cm-1": 99, "symmetry": "Eg", "allowed_in": "Raman", "gruneisen_parameter": 1.6, "slope_cm-1_per_GPa": 5.0, "kinetic_energy_and_motion": "Te 84%, Bi 16%; stretches Bi–Te"}, {"frequency_cm-1": 107, "symmetry": "Eg", "allowed_in": "Raman", "gruneisen_parameter": 0.9, "slope_cm-1_per_GPa": 3.0, "kinetic_energy_and_motion": "Te 87%"}, {"frequency_cm-1": 111, "symmetry": "Eu", "allowed_in": "infrared", "gruneisen_parameter": 0.8, "slope_cm-1_per_GPa": 2.9, "kinetic_energy_and_motion": "Te 66%, Bi 17%, Ge 16%"}, {"frequency_cm-1": 117, "symmetry": "A1g", "allowed_in": "Raman", "gruneisen_parameter": 0.8, "slope_cm-1_per_GPa": 2.9, "kinetic_energy_and_motion": "Te 100%"}, {"frequency_cm-1": 129, "symmetry": "A2u", "allowed_in": "infrared", "gruneisen_parameter": 0.0, "slope_cm-1_per_GPa": 0.1, "kinetic_energy_and_motion": "Te 42%, Ge 40%, Bi 18%; stretches Bi–Te"}, {"frequency_cm-1": 149, "symmetry": "A1g", "allowed_in": "Raman", "gruneisen_parameter": 0.5, "slope_cm-1_per_GPa": 2.4, "kinetic_energy_and_motion": "Te 55%, Bi 45%; stretches Bi–Te"}, {"frequency_cm-1": 153, "symmetry": "A2u", "allowed_in": "infrared", "gruneisen_parameter": 0.6, "slope_cm-1_per_GPa": 3.0, "kinetic_energy_and_motion": "Ge 44%, Te 33%, Bi 24%"}], "bulk_modulus_GPa": 31, "percent_change_of_axes_for_1_percent_of_volume": {"a": 0.2, "c": 0.6}}, "ground_state": {"method": "r²SCAN+rVV10", "program": "dft", "energy_above_hull_meV_per_atom": 22, "magnetic_order": "none"}, "notes_on_the_results": {"notes": ["A separate calculation of its harmonic spectrum, by frozen waves, found no imaginary mode at its own wavevectors."]}, "run_times": {"this_property": ["r²SCAN+rVV10 relaxation in a fixed cell, 7 runs (7 atoms, 196 k-points): from 6 s (1 step) to 14 s (5 steps) on 16 vCPUs (AMD EPYC), summing to 64 s.", "r²SCAN+rVV10 finite-difference Γ-point phonons with their ground state, 4 runs (7 atoms): from 45 s (98 k-points) to 88 s (432 k-points) on 16 vCPUs (AMD EPYC), summing to 4.5 min.", "Together these used 90 vCPU-minutes."]}}